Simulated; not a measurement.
{"formula": "Cs3FeSe3", "space_group": "Cmce", "property": "relaxed structure and formation energy", "method": {"name": "r²SCAN+rVV10", "program": "dft"}, "notes": ["A learned potential took the relaxation's first steps, and DFT finished it. No distortion of lower symmetry was looked for, except any that an order of spins or orbitals brings, so the crystal may be unstable against one.", "The hull is built from a list of measured and predicted phases of these elements, in the same method. Most of those were relaxed by a learned potential and then loosely by DFT, which in a few left the potential's cell as it was.", "In our tests the cohesive energies of 22 transition metals missed by 0.4 eV per atom on average, and a compound carries its elements' errors in proportion.", "A label such as Cs1 counts that element's sites, in the structure's order.", "The formation energy is relative to bcc Cs, ferromagnetic bcc Fe and trigonal Se.", "Its gap is called direct or indirect in the zone of the magnetic cell, which is twice as large as the crystal's primitive cell and folds its bands.", "Without a U, the gap in r²SCAN+rVV10 of a compound with moments on an open d shell can be several times too narrow.", "r²SCAN+rVV10 can choose the wrong magnetic order, or give one to a crystal that really has none."], "values": {"formation_energy_eV_per_atom": -1.169, "energy_above_hull_meV_per_atom": 0, "cohesive_energy_eV_per_atom": 3.36, "band_gap_eV": 1.45, "gap_is_direct": true, "least_direct_gap_eV": 1.45, "density_g_per_cm3": 4.46, "volume_Å3_per_atom": 36.78, "magnetic_order": "antiferromagnetic", "kind_of_order_is_decided_in_this_method": true, "net_moment_μB_per_formula_unit": 0.0, "dimensions_of_bonding": 3, "is_polar": false, "nearest_neighbours_Å": {"Fe–Se": 2.38, "Cs–Se": 3.5}, "neighbours": {"Cs1": "7 Se (5 at 3.50 to 3.65 and 2 at 4.22 Å), 4 Cs (2 at 4.03 and 2 at 4.15 Å) and 2 Fe at 4.19 Å [1 more Se at 4.91 Å]", "Cs2": "6 Se at 3.58 to 3.90 Å and 1 Fe at 3.74 Å", "Fe": "4 Se (2 at 2.38 and 2 at 2.41 Å) [FeSe₄ tetrahedron, angles 102 to 113°]", "Se1": "2 Fe at 2.41 Å (78° apart) and 5 Cs at 3.50 to 3.77 Å", "Se2": "1 Fe at 2.38 Å and 7 Cs at 3.56 to 4.22 Å"}, "shortest_distances_of_other_pairs_Å": {"Fe–Fe": 3.04, "Cs–Cs": 3.98}, "lowest_mixture_of_other_formulas": [{"formula": "Cs9Fe2Se7", "space_group": "P2_13", "share_of_atoms": 0.643, "formation_energy_eV_per_atom": -1.209, "structure_is_from": "the Materials Project"}, {"formula": "CsFeSe2", "space_group": "Immm", "share_of_atoms": 0.286, "formation_energy_eV_per_atom": -0.975, "structure_is_by_analogy": true}, {"formula": "Cs2Se2", "space_group": "Pbam", "share_of_atoms": 0.071, "formation_energy_eV_per_atom": -1.179, "structure_is_by_analogy": true}], "energy_above_that_mixture_meV_per_atom": -29}, "structure": {"cell": {"a": 19.933, "b": 7.446, "c": 13.877}, "sites": [["Cs", "8f", 0, 0.1212, 0.1942], ["Cs", "16g", 0.1765, 0.1405, 0.878], ["Fe", "8d", 0.4237, 0, 0], ["Se", "8f", 0, 0.2275, 0.444], ["Se", "16g", 0.1433, 0.1248, 0.6247]], "relaxed_in": "r²SCAN+rVV10", "before_relaxation": {"source": "a calculated one from the Materials Project", "space_group": "Cmce", "cell": {"a": 20.507, "b": 7.545, "c": 14.084}, "sites": [["Cs", "8f", 0, 0.1359, 0.1803], ["Cs", "16g", 0.1755, 0.1467, 0.8745], ["Fe", "8d", 0.4196, 0, 0], ["Se", "8f", 0, 0.211, 0.434], ["Se", "16g", 0.146, 0.1373, 0.618]]}}, "notes_on_the_results": {"notes": ["Through its 4 Se, Fe shares an edge with 1 Fe. That count leaves out Cs.", "Another structure of this formula, one built by analogy with a form of K₃FeSe₃, in space group P2_1/c, lies 1 meV per atom above the crystal, which counts as a tie, and has nearly the same volume."], "on_the_method": {"known_error": "On compounds with a large volume per atom in our tests, it missed measured formation enthalpies by 0.06 eV per atom and volumes by 1.7% on average. Its competing phases and elements may have used any of our builds. Put on one zero, their energies agreed within 0.13 meV per atom in nine of ten, but about one magnetic run in fifty ended in another state."}}, "run_times": {"relaxation_and_ground_state": ["The learned potential PET-OMat, first guess at the structure, which DFT may not use (28 atoms): 9 s on 4 vCPUs (AMD EPYC).", "r²SCAN+rVV10 single point, 19 runs: from 17 s (28 atoms, 24 k-points, spin-polarised, light settings) to 63 s (56 atoms, 18 k-points, spin-polarised, light settings) on 16 vCPUs, summing to 10 min.", "r²SCAN+rVV10 relaxation, 4 runs (spin-polarised): from 51 s (28 atoms, 48 k-points, 2 steps) to 2.3 min (56 atoms, 30 k-points, 2 steps) on 16 vCPUs (AMD EPYC), summing to 5.8 min.", "r²SCAN+rVV10 single point with band energies, 2 runs (56 atoms, 30 k-points, spin-polarised): 1.9 min (bands at 5 k-points) and 3.5 min (bands at 30 k-points) on 16 vCPUs (AMD EPYC).", "Together these used 5.8 vCPU-hours."]}}